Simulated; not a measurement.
{"property": "capture of carriers at a defect's level", "host": "monoclinic HfO₂", "formula": "HfO2", "space_group": "P2_1/c", "defect": "an interstitial B", "symbol": "B_i", "level": "(+3/+2)", "method": "Every value is calculated by DFT, and not measured, in our plane-wave PAW DFT code. Each is under its method's name: the screened hybrid HSE06; DD-r²SCAN, which is r²SCAN with a share of 1/ε∞ = 0.22 of unscreened exact exchange; the middle-range hybrid HISS; or plain r²SCAN, whose gap is too narrow. The cell has 144 sites, on r²SCAN's lattice, with one mean-value k-point and smooth cutoffs centred on 510 eV (HSE06 and HISS) and 540 eV (DD-r²SCAN and r²SCAN). Each charge's start came from a search of many sites, shapes and spins in r²SCAN and HSE06. HSE06 relaxed those starts. To find two states that a downhill path joins, one charge's structure is then given the other charge and relaxed. Each method relaxed both states at those spins, and followed each along the line through the minima, with closed shells kept unpolarised. Lower electronic states were searched for at both minima's structures, and not at the other points. The points take a looser SCF tolerance than the default, which moved a test's energy by under 0.2 meV. Where the carrier leaves its orbital on the defect, the difference of the two curves is extended as a straight line. Levels have Kumagai and Oba's correction (Phys. Rev. B 89, 195205), and count from that method's own band edges. The ions beyond the cell are added, as a second vibration that a point charge displaces, to the relaxation energies, Huang–Rhys factors, light, barriers and cross-sections. Cross-sections follow Alkauskas, Yan and Van de Walle (Phys. Rev. B 90, 075202), on each method's anharmonic curves. All take HSE06's electron–phonon coupling with the bands within 26 meV of the edge, uncorrected for the cell's charge, and a point charge's Sommerfeld factor at HSE06's harmonic mean mass. That analysis is by our own code. There is no spin–orbit coupling, dispersion term, vibrational entropy or narrowing of the gap by vibrations.", "lab_check": {"result": "This kind missed most of the marks that were set before it was compared with measurements. Only its levels passed. The figures are HSE06's, mostly for Si, Ge and GaN, and no gate oxide or silicon nitride was checked.", "levels": "Passed in HSE06 and DD-r²SCAN, and missed in the other two. 55 of 57 were found, and missed by 0.13 eV on average (10% of the gap), and by up to 0.67. DD-r²SCAN's missed by 0.13, HISS's by 0.18 and r²SCAN's by 0.28. Differences within a host missed by 0.14 eV, which is 90% of their mean size, though those over 0.2 eV had the right sign in 93% of pairs. The only three in oxides (Ga₂O₃ and ZnO) were all about 0.4 eV too shallow (34 to 71% of their depth). HSE06's gaps of GaN and AlN are 8% too narrow, and the other hybrids' 5 to 16% too wide. Oxides' gaps may be further off.", "relaxation_energies": "Missed. 20 were too large by 0.17 eV on average (53% of the measured mean), as an offset and not a factor, and the other hybrids' were larger still. In GaN about 0.07 eV of that comes from how the measured ones are defined. Changes within a host were good to 28%, and those over 0.1 eV had the right sign in 96% of pairs. Ten phonon energies were 37% too low, largely as they leave out the ions beyond the cell.", "light": "Missed. All 16 energies were too low, by 0.45 eV on average (17%; DD-r²SCAN's missed by 12% and HISS's by 11%) and by up to 1.3 in ZnO, though changes over 0.2 eV within a host all had the right sign. Ten widths in GaN were within 11% on average, but their order was unreliable.", "cross_sections": "Missed badly. 30 of 44 got a value. The 16 that release under three times their relaxation energy were off by a median factor of 10, and by up to 10⁵. The other 14 were off by a median factor of about 6,000, and by up to 10¹⁰ or more, nearly all too low, as were all 7 at attractive centres.", "barriers": "Missed. The cross-sections' own had a value for only 11, which missed by 0.02 eV on average, or as much as their size. Of the 16 classical barriers on the curves, 8 were under 0.1 eV, and the rest were 0.12 to 2.3 eV. So a high barrier or a small cross-section here doesn't show that the real capture is slow."}, "known_error": "A random sample, of 69 levels of 25 defects, was repeated in HSE06 in a cell about twice as large, at one k-point. In gaps over 2 eV the levels moved by 0.3% of the gap on average, the relaxation energies by 1.5% of their mean and the barriers by 5% of theirs. In narrower gaps those were 1.3%, 7% and 27%, the last mostly in a few cases. Cross-sections typically moved under twofold, but at worst by over 10⁵ (in Ge). By the later, fuller set of those repeats, about one in nine distances between the minima, and one in seven Huang–Rhys factors, moved by 10% or more. Searching 26 crossings in all coordinates changed their barriers by about 20% of their mean, and lowered 5 by over 0.1 eV. In a small cell, VASP's HSE06 repeated 172 sums of the two relaxation energies to 0.3% of their mean in the wider gaps, and to 0.5% in the narrower. In one more it ended in another electronic state, and was 55% higher. A barrier that rests on an extended curve is rough. Searching 47 defects again, with three times the random moves, found a state that was over 0.1 eV lower at 5 of their 154 stable charges (3%), all in oxides.", "definitions": "Q is the mass-weighted distance along the straight line from the higher charge's minimum (x = 0) to the lower's (x = 1). A charge's relaxation energy is its energy at the other's structure above its own minimum. Its phonon energy is from the cell's curvature along Q about that minimum, and its Huang–Rhys factor counts the phonons in its relaxation. A barrier on the curves is the least classical energy at which the two states meet, with the carrier at its band's edge. Tunnelling or a crossing off the line can make a real activation energy far lower, and a repulsive centre's field adds to it. Marcus's is (released − λ)²/4λ, for the mean relaxation energy λ, where the two are within twofold. A capture is inverted if it releases more than the final charge's relaxation energy. Light's energies are vertical ones, between the level and that band's edge. They're given where they lie in the gap and both charges keep the carrier on the defect, and don't show that it glows. A width is at half height, for a Gaussian. It takes one vibration along the line for all those in the cell, and so is narrower than they would give wherever soft and stiff ones both take part. A cross-section is for direct capture by many phonons alone, into one final structure, and is the coefficient over √(3kT/m), with the density-of-states mass. It leaves out capture through excited or hydrogen-like states, other vibrations, Auger capture and light, so a real one can be far larger. The carrier is taken to be in its band, though many oxides trap holes by themselves. A host's atom between the sites, with an empty site beside it, has sometimes just swung aside by about 1 Å, with its bonds whole. A small v is a vacancy.", "notes_with_values_in_HSE06_unless_they_name_another_method": ["In this host HSE06 traps a hole with no defect, about 0.11 eV from its band's edge. So a defect binds one only by as much as its level is deeper than that."], "band_gap_eV": {"HSE06": 5.72, "DD-r²SCAN": 6.58, "HISS": 6.58, "r²SCAN": 4.59}, "level_above_valence_band_eV": {"HSE06": 5.01, "DD-r²SCAN": 5.51, "HISS": 5.74, "r²SCAN": 4.17}, "distance_between_the_minima_u½Å": {"HSE06": 2.95, "DD-r²SCAN": 3.05, "HISS": 3.04, "r²SCAN": 2.74}, "longest_move_of_an_atom_Å": {"HSE06": 0.15, "DD-r²SCAN": 0.16, "HISS": 0.15, "r²SCAN": 0.14}, "part_of_each_relaxation_energy_from_ions_beyond_the_cell_eV": 0.28, "states": [{"charge": 3, "net_spin_μB": 0, "structure_in_HSE06": "One B lies between the sites, with 4 O at 1.42 to 1.51 Å and 3 Hf at 2.36 to 2.56 Å.", "relaxation_energy_eV": {"HSE06": 1.14, "DD-r²SCAN": 1.22, "HISS": 1.25, "r²SCAN": 1.02}, "phonon_energy_meV": {"HSE06": 29, "DD-r²SCAN": 29, "HISS": 29, "r²SCAN": 28}, "Huang_Rhys_factor": {"HSE06": 33.0, "DD-r²SCAN": 36.0, "HISS": 36.0, "r²SCAN": 29.0}}, {"charge": 2, "net_spin_μB": 1, "structure_in_HSE06": "One B lies between the sites, with 4 O at 1.42 to 1.51 Å and 3 Hf at 2.33 to 2.59 Å.", "relaxation_is_a_rough_one_from_an_extended_curve_in": "HSE06, DD-r²SCAN, HISS and r²SCAN", "relaxation_energy_eV": {"HSE06": 0.91, "DD-r²SCAN": 1.02, "HISS": 1.04, "r²SCAN": 0.88}, "phonon_energy_meV": {"HSE06": 26, "DD-r²SCAN": 27, "HISS": 27, "r²SCAN": 23}, "Huang_Rhys_factor": {"HSE06": 28.0, "DD-r²SCAN": 31.0, "HISS": 31.0, "r²SCAN": 29.0}}], "electron_capture": {"reaction": "B_i(+3) + e⁻ → B_i(+2)", "centre": "attractive", "energy_released_eV": {"HSE06": 0.71, "DD-r²SCAN": 1.07, "HISS": 0.83, "r²SCAN": 0.41}, "barrier_rests_on_an_extended_curve_in": "HSE06, DD-r²SCAN, HISS and r²SCAN", "barrier_on_the_curves_eV": {"HSE06": 0.01, "DD-r²SCAN": 0.0, "HISS": 0.01, "r²SCAN": 0.06}, "Marcus's_barrier_eV": {"HSE06": 0.02, "DD-r²SCAN": 0.0, "HISS": 0.02, "r²SCAN": 0.08}, "absorbed_light_that_frees_the_carrier_eV": {"HSE06": 1.85, "DD-r²SCAN": 2.3, "HISS": 2.09, "r²SCAN": 1.43}, "doubts_on_the_cross_section": "A value over 2.7e-14 cm² passes what s-wave scattering allows at 300 K, so it only shows that the capture is very fast.", "direct_multiphonon_cross_section_at_300_K_cm²": {"HSE06": 1.4e-12, "DD-r²SCAN": 2.2e-12, "HISS": 1.4e-12, "r²SCAN": 1.7e-13}, "its_range_among_the_hybrids_in_decades": 0.2, "in_HSE06": {"coupling_eV_per_u½Å": 0.053, "coupling_taken_at": "B_i(+2)", "Sommerfeld_factor_at_300_K": 31.0, "coefficient_at_300_K_cm³_per_s": 1.3e-05, "cross_section_cm²": {"150 K": 3e-12, "450 K": 8.4e-13}, "its_activation_energy_near_300_K_eV": -0.03}}, "hole_capture": {"reaction": "B_i(+2) + h⁺ → B_i(+3)", "centre": "repulsive", "energy_released_eV": {"HSE06": 5.01, "DD-r²SCAN": 5.51, "HISS": 5.74, "r²SCAN": 4.17}, "barrier_on_the_curves_eV": {"HSE06": "over 2.5", "DD-r²SCAN": "over 2.5", "HISS": "over 2.5"}, "Marcus's_barrier_eV": {"HSE06": "over 2.5", "DD-r²SCAN": "over 2.5", "HISS": "over 2.5", "r²SCAN": "over 2.5"}, "emitted_light_eV": {"HSE06": 3.87, "DD-r²SCAN": 4.28, "HISS": 4.49, "r²SCAN": 3.16}, "its_width_at_0_K_eV": {"HSE06": 0.53, "DD-r²SCAN": 0.55, "HISS": 0.55, "r²SCAN": 0.52}, "doubts_on_the_cross_section": "In HSE06 the capture releases over three times its relaxation energy, where one vibration gives far too little, and other routes usually take over. A point charge overstates the repulsion of so heavy or weakly screened a carrier.", "direct_multiphonon_cross_section_at_300_K_cm²": {"HSE06": "under 1e-24", "DD-r²SCAN": "under 1e-24", "HISS": "under 1e-24", "r²SCAN": "under 1e-24"}, "in_HSE06": {"coupling_eV_per_u½Å": 0.0082, "coupling_taken_at": "B_i(+2)", "Sommerfeld_factor_at_300_K": 6.9e-06}}, "agreement_between_methods": {"the_level_lies": {"in the gap's upper half": "HSE06, DD-r²SCAN, HISS and r²SCAN"}, "the_lower_barrier_on_the_curves_is": {"the electron's": "HSE06, DD-r²SCAN, HISS and r²SCAN"}, "the_electron's_capture_is": {"not inverted": "HSE06, HISS and r²SCAN", "inverted": "DD-r²SCAN"}, "the_hole's_capture_is": {"inverted": "HSE06, DD-r²SCAN, HISS and r²SCAN"}, "range_of_λ_among_the_hybrids_as_percent_of_its_mean": 11}, "atoms_in_HSE06": {"orbital_that_takes_the_carrier": "By Löwdin's projections at x = 0.5 and one k-point, which can make like atoms differ, it has 28% on Hf4 (mostly d), 22% on Hf3 (mostly d) and 14% on Hf5 (mostly d), and 12% on the half of the atoms that is furthest from the defect.", "bonds_and_near_distances_that_change_most_Å_from_+3_to_+2": ["Hf3–Hf4 3.52 → 3.34", "Hf4–Hf5 3.57 → 3.40", "Hf3–Hf5 3.70 → 3.54", "Hf6–O6 2.216 → 2.138", "O2–Hf2 2.327 → 2.249", "Hf4–O7 2.106 → 2.181", "Hf4–O9 2.009 → 2.078", "Hf4–O5 2.346 → 2.410", "Hf5–O10 2.094 → 2.155"], "columns": "atom | place at x = 0, in Å from the defect's middle | move to x = 1, in Å | moments at x = 0 and 1, in μB | Bader charges likewise", "nearest_atoms": ["B1 | 0.00 0.00 0.00 | 0.06 0.02 -0.03 | 0.00 0.01 | 2.39 2.39", "O1 | 0.59 -0.74 1.06 | 0.02 0.01 -0.02 | 0.00 0.00 | -1.53 -1.54", "O2 | -1.35 -0.37 -0.39 | 0.08 0.04 -0.06 | 0.00 0.04 | -1.54 -1.59", "O3 | 0.11 1.46 0.24 | 0.05 0.02 -0.01 | 0.00 0.00 | -1.50 -1.49", "O4 | 0.92 -0.10 -1.20 | 0.07 0.03 -0.02 | 0.00 0.00 | -1.49 -1.49", "Hf1 | 2.18 0.78 0.48 | 0.03 0.00 0.00 | 0.00 0.00 | 2.74 2.73", "Hf2 | -0.68 1.22 -1.95 | 0.01 0.01 -0.01 | 0.00 0.01 | 2.72 2.71", "Hf3 | -1.12 -2.09 0.97 | -0.07 0.05 -0.05 | 0.00 0.21 | 2.75 2.61", "O5 | -2.07 2.23 -0.79 | 0.03 0.01 -0.01 | 0.00 0.00 | -1.39 -1.39", "Hf4 | -3.25 0.66 0.49 | 0.02 -0.10 -0.04 | 0.00 0.27 | 2.77 2.56", "O6 | -2.17 -2.91 -0.73 | 0.03 -0.10 -0.04 | 0.00 0.04 | -1.41 -1.43", "O7 | -2.57 2.12 1.85 | 0.01 -0.02 -0.01 | 0.00 0.01 | -1.40 -1.41", "Hf5 | -2.85 -1.56 -2.26 | 0.00 0.00 0.09 | 0.00 0.17 | 2.78 2.68", "Hf6 | -0.58 -4.09 -1.73 | 0.01 0.00 -0.01 | 0.00 0.02 | 2.79 2.77", "O8 | -4.39 -0.85 1.17 | -0.11 0.06 0.08 | 0.00 0.04 | -1.35 -1.36", "O9 | -4.92 1.74 0.18 | -0.01 -0.02 -0.01 | 0.00 0.01 | -1.35 -1.35", "O10 | -3.56 -0.86 -4.10 | 0.00 0.01 0.02 | 0.00 0.00 | -1.35 -1.35"]}, "curves_in_HSE06": {"columns": "x | Q in u½Å | the cell's energy in eV above its own minimum, of B_i(+3) | of B_i(+2). Brackets mark a point that the curve leaves out, as one charge's electrons are changing their state there or before it, and a dash one that wasn't obtained.", "points": ["-1.75 | -5.16 | 2.601 | (2.859)", "-1.29 | -3.79 | 1.401 | (1.688)", "-0.84 | -2.48 | 0.600 | (0.912)", "-0.41 | -1.19 | 0.139 | (0.471)", "0.00 | 0.00 | 0.000 | (0.334)", "0.25 | 0.74 | 0.053 | (0.281)", "0.50 | 1.47 | 0.213 | 0.148", "0.75 | 2.21 | 0.481 | 0.040", "1.00 | 2.95 | 0.856 | 0.000", "1.47 | 4.34 | 1.862 | 0.165", "1.89 | 5.57 | 3.077 | 0.616", "2.32 | 6.84 | 4.649 | 1.410", "2.77 | 8.16 | 6.606 | 2.608"]}, "host_crystal": {"primitive_cell_Å": ["5.1136 0.0000 -0.0068", "0.0000 5.1816 0.0000", "-0.8647 0.0000 5.2237"], "supercell_matrix": [[-1, 2, -1], [1, 2, 1], [2, -1, -1]], "nearest_image_Å": 12.4, "means_over_directions_in_r²SCAN": {"optical_permittivity": 4.55, "static_permittivity": 17.6, "mean_longitudinal_optical_phonon_meV": 83}, "masses_of_one_band_and_valley_in_HSE06": {"electron": {"density_of_states": 1.6, "harmonic_mean": 1.3}, "hole": {"density_of_states": 3.1, "harmonic_mean": 2.7}}}, "notes_on_the_results": {"notes_with_values_in_HSE06_unless_they_name_another_method": ["This B_i(+2) lies 0.69 eV above the lowest that was found at that charge, and so is metastable. The level between the two charges' lowest states is at 4.32 eV from the valence band's edge.", "B_i(+2) is never the lowest charge (a negative U), by at least 0.40 eV: +3 and +1 are equal at 3.92 eV from the valence band's edge."]}, "run_times": ["HSE06 relaxation and search for lower electronic states in our DFT code, 4 runs (145 atoms): 27 to 54 s each on one H200.", "HSE06 in our DFT code: both charges' relaxations, the points of both curves, and the searches for lower electronic states (145 atoms): 244 s on one H200.", "HSE06 relaxation of the perfect supercell, and band edges in the primitive cell, in our DFT code (144 atoms): 19 s on one H200.", "HSE06 electron–phonon couplings with the band edges in our DFT code (145 atoms): 105 s on one H200.", "DD-r²SCAN in our DFT code: both charges' relaxations, the points of both curves, and the searches for lower electronic states (145 atoms): 270 s on one H200.", "DD-r²SCAN relaxation of the perfect supercell, and band edges in the primitive cell, in our DFT code (144 atoms): 17 s on one H200.", "HISS in our DFT code: both charges' relaxations, the points of both curves, and the searches for lower electronic states (145 atoms): 302 s on one H200.", "HISS relaxation of the perfect supercell, and band edges in the primitive cell, in our DFT code (144 atoms): 49 s on one H200.", "r²SCAN in our DFT code: both charges' relaxations, the points of both curves, and the searches for lower electronic states (145 atoms): 1,263 s on 32 vCPUs (Intel Xeon).", "r²SCAN relaxation of the perfect supercell, and band edges in the primitive cell, in our DFT code (144 atoms): 20 s on 32 vCPUs (AMD EPYC)."]}